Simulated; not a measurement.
{"formula": "Ca2VN3", "space_group": "Cmc2_1", "property": "electric field gradients and quadrupole couplings", "method": {"name": "r²SCAN", "program": "dft", "known_error": "In our tests on 74 crystals, 83 quadrupole couplings of various elements lay typically 10% from the measured ones, and within 25% four times in five, though small ones can be far off."}, "notes": ["The gradients are for atoms at rest. Vzz is the tensor's principal value of largest size. A coupling is the size of eQVzz/h, for the isotope's tabulated quadrupole moment Q (Stone, IAEA, INDC(NDS)-0833, 2021). A site's number counts its element's sites in the structure's order.", "The remaining notes are on the crystal's structure and ground state.", "The gap in r²SCAN is typically 20 to 30% too narrow, by our tests."], "caution": "Some of these results are doubtful; see the notes after them.", "structure": {"cell": {"a": 10.998, "b": 6.389, "c": 5.137}, "sites": [["Ca", "8b", 0.1598, 0.1748, 0], ["V", "4a", 0, 0.342, 0.4656], ["N", "4a", 0, 0.3947, 0.1184], ["N", "8b", 0.1363, 0.1962, 0.5207]], "relaxed_in": "r²SCAN", "starting_structure": "a guess, made by putting other elements into another crystal's structure, and relaxing or resizing it with learned potentials"}, "values": {"sites": {"Ca": {"Vzz_1e21_V_per_m2": -1.09, "asymmetry": 0.41, "isotope": "43Ca", "quadrupole_coupling_size_MHz": 1.07, "highest_NQR_line_MHz": 0.226}, "V": {"Vzz_1e21_V_per_m2": 4.5, "asymmetry": 0.93, "Vzz_axis": "towards a neighbouring N", "isotope": "51V", "quadrupole_coupling_size_MHz": 5.65, "highest_NQR_line_MHz": 1.1}, "N1": {"Vzz_1e21_V_per_m2": -1.13, "asymmetry": 0.39, "isotope": "14N", "quadrupole_coupling_size_MHz": 0.561, "highest_NQR_line_MHz": 0.476}, "N2": {"Vzz_1e21_V_per_m2": -1.4, "asymmetry": 0.98, "isotope": "14N", "quadrupole_coupling_size_MHz": 0.692, "highest_NQR_line_MHz": 0.688}}}, "ground_state": {"method": "r²SCAN", "program": "dft", "energy_above_hull_meV_per_atom": 50, "magnetic_order": "none"}, "notes_on_the_results": {"notes": ["By Löwdin's projections, V's d orbitals hold 3.49 electrons, and dxy + dx²−y² − (dxz + dyz)/2 − dz² is +0.11, with z along the axis of Vzz. These counts move charge from anions to cations, so they compare only between sites with like neighbours, and to about 0.03 electron. A positive imbalance makes Vzz more positive, but uneven p orbitals, which aren't counted, often outweigh it.", "Where the asymmetry is near 1, Vzz's sign and axis say little.", "The remaining notes are on the crystal's structure and ground state.", "The crystal lies 50 meV per atom above another structure of this formula, a measured one (COD 8100807) in space group C2/c."]}, "run_times": {"this_property": ["r²SCAN single point with electric field gradients (12 atoms, 216 k-points): 10 s on 4 vCPUs (AMD EPYC).", "r²SCAN single point (12 atoms, 216 k-points): 24 s on 4 vCPUs (Intel Xeon).", "Together these used 2.3 vCPU-minutes."]}}